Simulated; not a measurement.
{"formula": "YBi2", "space_group": "I4/mcm", "property": "Bader charges", "method": {"name": "r²SCAN+rVV10, with Bader's analysis of the density", "program": "our DFT code", "known_error": "In our tests on over 100 crystals, our DFT code's and VASP's mean charges of an element differed by 0.01 e in the median, and by about 0.3 e at most, in perchlorates, where our DFT code's match a calculation with all the electrons."}, "notes": ["A Bader charge is not an oxidation state: in a salt it's usually smaller, and in an alloy it also counts how the atoms share the space.", "Our own script averages the atoms' charges, and gives any maximum of the density on a bond between two like atoms of a non-metal or metalloid to those atoms.", "Electrons between the atoms, as in an electride, count as an atom's unless the density has a maximum there.", "The values leave out spin–orbit coupling."], "values": {"mean_charges_e": {"Y": 1.65, "Bi": -0.82}, "mean_basin_volumes_Å3": {"Y": 17.8, "Bi": 37.9}}, "structure": {"cell": {"a": 6.616, "c": 8.554}, "sites": [["Y", "4a", 0, 0, 0.25], ["Bi", "8h", 0.1677, 0.6677, 0]], "relaxed_in": "r²SCAN+rVV10", "starting_structure": "a calculated one from the Alexandria database"}, "ground_state": {"method": "r²SCAN+rVV10", "program": "our DFT code", "energy_above_hull_meV_per_atom": 112, "magnetic_order": "none"}, "notes_on_the_results": {"notes": ["The remaining notes are on the crystal's structure and ground state.", "Another structure of this formula, one from Alexandria in space group Pnma, lies 32 meV per atom below the crystal.", "Spin–orbit coupling takes the ground state's density of states at the Fermi level from 0.39 to 0.49 per eV per atom."]}, "run_times": {"this_property": ["Our DFT code, r²SCAN+rVV10 single point with Bader charges (6 atoms, 8×8×8 k-mesh): 24 s on 4 vCPUs (Intel Xeon)."]}}